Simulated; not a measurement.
{"material": "amorphous SiO₂/largely crystalline HfO₂ with an oxide layer of 50% In and 50% Na", "family": "dipole layers between amorphous silica and largely crystalline hafnia", "design": {"dopant": "Na", "codopant": "In", "share": 50}, "added_cations_1e14_per_cm2": {"In": 3.63, "Na": 3.63}, "method": "Learned potentials made this structure. NEP89 quenched the two films, and PET-MAD relaxed them, and then, with every mass set to 25 u, melted the middle of the stack at 5000 K, held it at 3200 K for 4.5 ps, cooled it to 1400 K in 9 ps and then to 100 K, and relaxed it. r²SCAN at 500 eV (PAW, Γ point, dipole correction) then relaxed it for up to 12 steps, towards 0.12 eV/Å. Atoms tagged 0 stayed where the potentials put them, and those tagged 2 moved as one body. The undoped stacks' and crystalline oxides' values were calculated beforehand in the DFT code, with the same PAW files. A threshold shift is the vacuum step of a blank, which is the same stack with a layer of HfO₂, less this stack's.", "check_against_measurements": "This method missed its check: for six elements, differences between mean shifts were 0.32 V off, where 0.25 was allowed and predicting no change gives 0.44. That supports a large change's direction, and not its size. The other quantities are unchecked. No measured shift was compared for In. No measured shift was compared for Na.", "limits": "There is no silicon channel, gate metal or fixed charge, and the layer was put at the interface by hand. The potentials have no explicit long-range electrostatics. PET-MAD's energies favour large dipoles more than r²SCAN's do, so it probably exaggerates differences between layers. The slab's free faces can set its gap. The melt's height is fixed by an assumed volume for each oxide, which the added thickness mostly repeats.", "note": "This is one small glass. Its step scatters from glass to glass by 0.6 to 1.2 V, depending on the layer, so only the mean of many is a prediction. A state's shares are as the DFT code divides it among the atoms, and another division would give other shares.", "zero_of_the_shifts": "The blank only adds HfO₂ to HfO₂, which should shift nothing, yet its vacuum step lies 0.26 ± 0.05 V from that of the stack with no layer, for an unknown cause. So the zero of these shifts is unsure by about that much, and those from the blank were mostly more negative than the measured ones.", "threshold_shift_of_all_cells_V": {"mean": -0.918, "standard_error": 0.085, "cells": 128, "mean_from_the_stack_with_no_layer": -0.653}, "r2SCAN": {"vacuum_step_hafnia_less_silica_eV": -0.889, "slab_gap_eV": 3.409, "highest_filled_state_shares": {"O": 0.94, "Si": 0.04, "Hf": 0.0, "In": 0.0, "Na": 0.01}, "lowest_empty_state_shares": {"O": 0.54, "Si": 0.03, "Hf": 0.06, "In": 0.32, "Na": 0.03}, "threshold_shift_V": -0.4, "largest_force_left_eV_per_angstrom": 0.05, "dopants": {"In": {"effective_coordination_number": 4.78, "oxygen_bond_angstrom": 2.119, "share_of_its_oxygens_on_Si": 0.2, "share_of_its_oxygens_on_Hf": 0.9}, "Na": {"effective_coordination_number": 3.98, "oxygen_bond_angstrom": 2.385, "share_of_its_oxygens_on_Si": 0.88, "share_of_its_oxygens_on_Hf": 0.44}}, "Si_O_Si_bridges": 41, "oxygens_on_one_Si": 14, "O_O_bonds": 0}, "structure_from_the_learned_potentials": {"cell_angstrom": [10.5, 10.5, 28.0], "elements": "O O O Si O Si Si Si Si O O O Si O O Si O O Si O Si O O Si O Si O Si O Si O O O O O Si O O Si O Si O O O O O O Si O O O O O O O Si O Si Si Si Si O Si O O O O O Si O O O O Hf O Hf Hf O O O O O O O O O Hf Hf O O O Hf O Hf O O O O Hf O Hf O O O Hf O Hf Hf O O O O Hf Hf Hf O Hf Hf O Hf O O O Hf Hf Hf O O O Hf O Hf O O O O O O O O Hf O O O In O In O O O In O Na Na Na O In O Na O", "tags": "1010011110010111110000110000100011111101010100100001000111101011010101002212212212222111212111222221221121112122122111121111221212211121211112221111111111111111", "positions_angstrom": [[2.852, 5.23, 9.976], [8.64, 5.703, 7.284], [2.117, 9.785, 8.926], [5.654, 4.928, 6.474], [6.681, 10.021, 8.583], [5.963, 0.965, 8.918], [9.398, 9.986, 15.564], [2.499, 6.31, 11.19], [1.612, 4.824, 8.977], [6.353, 4.644, 7.92], [8.553, 8.902, 7.165], [1.346, 2.438, 11.956], [1.719, 0.686, 8.264], [8.925, 0.643, 12.382], [7.97, 6.083, 11.639], [9.401, 10.035, 11.281], [4.669, 1.075, 9.789], [9.64, 2.075, 10.358], [2.967, 1.622, 5.695], [2.766, 3.223, 5.384], [8.082, 9.222, 8.663], [2.188, 3.916, 7.753], [7.833, 7.785, 9.445], [0.662, 2.541, 10.491], [8.873, 7.211, 5.136], [7.969, 4.474, 8.13], [9.904, 9.843, 5.124], [2.728, 4.519, 6.338], [8.892, 0.996, 15.048], [0.227, 0.651, 5.665], [0.451, 7.987, 6.506], [4.494, 1.259, 5.202], [7.873, 3.358, 11.869], [9.077, 10.054, 9.657], [8.344, 4.267, 9.643], [2.76, 8.344, 9.176], [1.577, 1.67, 9.512], [6.241, 8.004, 11.542], [8.563, 2.838, 5.742], [2.312, 0.025, 13.301], [8.208, 5.837, 5.713], [7.111, 1.912, 9.671], [2.876, 1.287, 7.29], [4.221, 1.138, 18.272], [8.455, 3.114, 7.356], [5.592, 3.574, 5.608], [1.403, 5.772, 12.222], [9.53, 8.482, 5.952], [0.432, 0.506, 7.281], [6.58, 5.996, 5.665], [1.726, 0.815, 5.003], [1.867, 7.553, 10.306], [4.114, 5.325, 6.599], [0.811, 6.047, 8.292], [7.326, 1.817, 5.327], [7.72, 7.567, 11.06], [4.415, 9.318, 12.73], [3.492, 9.758, 14.051], [4.664, 8.215, 11.55], [1.43, 6.865, 7.04], [8.212, 2.803, 10.364], [1.761, 5.754, 5.889], [6.954, 4.854, 12.069], [0.605, 4.047, 9.931], [8.563, 4.352, 5.057], [3.805, 6.887, 11.955], [5.712, 1.647, 7.441], [4.159, 8.576, 10.008], [5.797, 2.002, 5.87], [8.847, 8.531, 11.742], [2.737, 7.598, 7.67], [9.898, 2.016, 5.361], [8.056, 3.018, 21.183], [9.529, 10.017, 22.568], [2.083, 9.784, 17.34], [9.531, 3.017, 22.568], [1.692, 8.267, 21.465], [6.713, 8.322, 19.3], [0.325, 4.765, 22.936], [2.805, 6.517, 21.18], [7.043, 4.689, 13.697], [5.526, 6.519, 20.986], [8.384, 1.268, 22.996], [3.133, 4.767, 22.994], [8.054, 6.52, 21.184], [2.38, 4.695, 14.897], [5.287, 2.905, 18.897], [2.97, 7.958, 16.878], [0.324, 8.268, 22.939], [8.354, 8.796, 15.722], [5.525, 10.017, 20.987], [5.464, 10.064, 18.849], [6.636, 4.674, 19.333], [0.44, 6.542, 18.852], [0.278, 3.016, 20.98], [5.573, 1.267, 22.943], [2.807, 3.017, 21.18], [8.384, 8.269, 22.997], [4.279, 3.016, 22.57], [6.912, 6.33, 17.281], [6.942, 1.268, 21.472], [3.132, 1.268, 22.993], [9.744, 8.201, 18.444], [0.491, 10.093, 11.576], [6.944, 4.768, 21.47], [9.276, 2.525, 17.975], [5.358, 6.326, 18.61], [0.56, 9.878, 18.697], [0.276, 10.016, 20.981], [6.427, 1.88, 14.428], [0.276, 6.518, 20.981], [8.385, 4.77, 22.996], [5.611, 1.416, 16.084], [6.94, 8.269, 21.473], [1.694, 4.766, 21.465], [1.601, 8.242, 19.368], [2.923, 4.596, 16.742], [0.406, 0.75, 13.351], [1.534, 4.824, 19.402], [4.276, 10.017, 22.571], [10.48, 9.575, 14.443], [3.16, 8.43, 14.948], [1.307, 3.202, 17.165], [8.013, 2.881, 13.938], [1.693, 1.268, 21.464], [9.53, 6.518, 22.568], [10.025, 0.056, 17.008], [5.574, 4.767, 22.94], [4.172, 4.609, 18.609], [4.277, 6.516, 22.57], [5.528, 3.016, 20.986], [10.081, 2.29, 16.119], [8.665, 3.728, 15.693], [4.364, 8.256, 18.331], [3.132, 8.267, 22.992], [1.652, 6.459, 17.196], [0.324, 1.268, 22.936], [6.526, 1.25, 19.448], [4.123, 0.288, 15.189], [9.641, 5.065, 18.513], [0.33, 3.219, 18.95], [2.804, 10.018, 21.181], [8.053, 10.018, 21.184], [5.572, 8.267, 22.946], [1.291, 4.06, 13.365], [1.185, 1.286, 19.254], [7.849, 8.241, 17.571], [10.137, 2.87, 13.847], [4.231, 6.254, 16.714], [1.213, 1.486, 15.204], [7.929, 4.352, 17.599], [3.974, 2.848, 16.379], [0.408, 7.962, 12.849], [3.028, 0.446, 11.125], [4.658, 3.484, 9.848], [6.345, 10.266, 17.087], [2.633, 1.214, 16.674], [6.416, 2.908, 17.26], [5.893, 6.051, 15.08], [5.625, 4.75, 11.292]]}, "structure_after_r2SCAN": {"cell_angstrom": [10.5, 10.5, 28.0], "elements": "O O O Si O Si Si Si Si O O O Si O O Si O O Si O Si O O Si O Si O Si O Si O O O O O Si O O Si O Si O O O O O O Si O O O O O O O Si O Si Si Si Si O Si O O O O O Si O O O O Hf O Hf Hf O O O O O O O O O Hf Hf O O O Hf O Hf O O O O Hf O Hf O O O Hf O Hf Hf O O O O Hf Hf Hf O Hf Hf O Hf O O O Hf Hf Hf O O O Hf O Hf O O O O O O O O Hf O O O In O In O O O In O Na Na Na O In O Na O", "tags": "1010011110010111110000110000100011111101010100100001000111101011010101002212212212222111212111222221221121112122122111121111221212211121211112221111111111111111", "positions_angstrom": [[2.826, 5.213, 9.98], [8.64, 5.703, 7.284], [2.1, 9.778, 8.925], [5.654, 4.928, 6.474], [6.681, 10.021, 8.583], [5.949, 0.953, 8.909], [9.212, 9.835, 15.458], [2.452, 6.286, 11.187], [1.596, 4.813, 8.972], [6.353, 4.644, 7.92], [8.553, 8.902, 7.165], [1.282, 2.4, 11.952], [1.719, 0.686, 8.264], [8.832, 0.66, 12.323], [7.941, 6.063, 11.643], [9.33, 10.029, 11.26], [4.655, 1.051, 9.781], [9.624, 2.053, 10.305], [2.967, 1.622, 5.695], [2.766, 3.223, 5.384], [8.082, 9.222, 8.663], [2.188, 3.916, 7.753], [7.811, 7.779, 9.437], [0.639, 2.52, 10.474], [8.873, 7.211, 5.136], [7.969, 4.474, 8.13], [9.904, 9.843, 5.124], [2.728, 4.519, 6.338], [8.722, 0.855, 14.953], [0.227, 0.651, 5.665], [0.451, 7.987, 6.506], [4.494, 1.259, 5.202], [7.847, 3.331, 11.824], [9.069, 10.056, 9.635], [8.354, 4.263, 9.637], [2.738, 8.334, 9.177], [1.586, 1.667, 9.512], [6.196, 7.962, 11.53], [8.563, 2.838, 5.742], [2.21, -0.095, 13.266], [8.208, 5.837, 5.713], [7.089, 1.911, 9.648], [2.876, 1.287, 7.29], [3.971, 0.908, 18.272], [8.455, 3.114, 7.356], [5.592, 3.574, 5.608], [1.34, 5.754, 12.21], [9.53, 8.482, 5.952], [0.432, 0.506, 7.281], [6.58, 5.996, 5.665], [1.726, 0.815, 5.003], [1.84, 7.543, 10.306], [4.114, 5.325, 6.599], [0.811, 6.047, 8.292], [7.326, 1.817, 5.327], [7.676, 7.542, 11.048], [4.359, 9.245, 12.744], [3.364, 9.616, 14.027], [4.622, 8.165, 11.549], [1.43, 6.865, 7.04], [8.204, 2.788, 10.327], [1.761, 5.754, 5.889], [6.922, 4.814, 12.031], [0.586, 4.028, 9.917], [8.563, 4.352, 5.057], [3.767, 6.836, 11.949], [5.712, 1.647, 7.441], [4.132, 8.553, 10.013], [5.797, 2.002, 5.87], [8.767, 8.537, 11.731], [2.737, 7.598, 7.67], [9.898, 2.016, 5.361], [7.787, 2.82, 21.11], [9.26, 9.819, 22.494], [1.841, 9.561, 17.268], [9.262, 2.819, 22.494], [1.423, 8.069, 21.391], [6.472, 8.116, 19.215], [0.056, 4.567, 22.862], [2.536, 6.319, 21.106], [6.934, 4.579, 13.644], [5.257, 6.321, 20.912], [8.115, 1.07, 22.923], [2.864, 4.569, 22.92], [7.785, 6.322, 21.11], [2.302, 4.536, 14.864], [5.037, 2.711, 18.819], [2.752, 7.756, 16.805], [0.056, 8.07, 22.865], [8.173, 8.635, 15.594], [5.256, 9.819, 20.913], [5.238, 9.87, 18.793], [6.402, 4.484, 19.253], [0.182, 6.36, 18.774], [0.01, 2.818, 20.906], [5.304, 1.068, 22.869], [2.538, 2.819, 21.106], [8.116, 8.071, 22.923], [4.01, 2.818, 22.496], [6.688, 6.17, 17.202], [6.673, 1.07, 21.398], [2.863, 1.07, 22.92], [9.483, 8.02, 18.35], [0.413, 10.062, 11.551], [6.675, 4.57, 21.396], [9.048, 2.342, 17.905], [5.146, 6.162, 18.544], [0.312, 9.68, 18.613], [0.007, 9.818, 20.907], [6.257, 1.769, 14.357], [0.008, 6.32, 20.908], [8.116, 4.572, 22.922], [5.464, 1.249, 16.006], [6.671, 8.07, 21.4], [1.425, 4.567, 21.391], [1.337, 8.043, 19.298], [2.704, 4.415, 16.748], [0.321, 0.672, 13.338], [1.286, 4.644, 19.325], [4.007, 9.818, 22.497], [10.323, 9.462, 14.35], [3.003, 8.273, 14.882], [1.066, 3.067, 17.105], [7.885, 2.72, 13.853], [1.424, 1.069, 21.39], [9.261, 6.32, 22.494], [9.8, -0.118, 16.924], [5.305, 4.568, 22.867], [3.944, 4.436, 18.575], [4.008, 6.318, 22.497], [5.259, 2.818, 20.912], [9.89, 2.134, 16.077], [8.453, 3.545, 15.629], [4.118, 8.083, 18.266], [2.863, 8.069, 22.918], [1.414, 6.275, 17.126], [0.055, 1.07, 22.862], [6.287, 1.059, 19.375], [3.958, 0.129, 15.186], [9.395, 4.872, 18.456], [0.084, 3.04, 18.889], [2.535, 9.819, 21.107], [7.784, 9.82, 21.11], [5.303, 8.069, 22.872], [1.156, 4.016, 13.337], [0.949, 1.094, 19.166], [7.598, 8.108, 17.444], [10.035, 2.778, 13.843], [4.015, 6.074, 16.677], [1.053, 1.314, 15.203], [7.696, 4.19, 17.516], [3.787, 2.654, 16.438], [0.323, 7.894, 12.764], [3.03, 0.428, 11.144], [4.633, 3.453, 9.794], [6.153, 10.075, 17.027], [2.445, 1.003, 16.683], [6.217, 2.713, 17.212], [5.638, 5.876, 14.999], [5.623, 4.733, 11.202]]}, "run_times": ["melt and quench of 2 cells with the learned potential PET-MAD, 64 runs (160 atoms): 1,886 to 6,805 s each on 4 vCPUs (AMD EPYC, Intel Xeon).", "r²SCAN relaxation, 128 runs (160 atoms): 115 to 591 s each on 16 vCPUs (AMD EPYC, Intel Xeon).", "HSE06 single point, 4 runs (160 atoms): 429 to 851 s each on 16 vCPUs (AMD EPYC, Intel Xeon)."]}